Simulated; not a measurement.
{"series": "Permittivity and gap: perovskite LaLuO₃, as a (hkl) film at +2% biaxial strain", "what_changes": "the film's plane", "about": "These values are gathered from the members' own records, and the series may have further members that aren't given here. A pair of members is compared in the methods that have both. The methods disagree on it if two put it in opposite orders, each by more than any stated margin, and it's otherwise too close to tell if one is within that margin. Signs are counted likewise. A percentage is null where the mean size is within the margin. Agreement between methods doesn't show that they're right.", "quantities": [{"quantity": "1000 over the static permittivity normal to the film", "methods_and_checks": ["DFT in VASP at 0 K, in small ordered cells, from structures that the learned potential PET-MAD proposed. Each functional has its own relaxations. A ferroelectric cell's permittivity is that of one frozen domain. So a dopant or strain that makes it more polar can lower it here, and yet raise it at room temperature, by bringing the Curie point nearer. No such permittivity has a check against measurements. Of the checks against measurements that bear on such cells, r²SCAN+rVV10 passed 2 and missed 1, as the members' records say."], "members": [{"member": "(001)", "r²SCAN+rVV10": 38.9, "PBEsol": 37.9, "LDA": 40.1}, {"member": "(110)", "r²SCAN+rVV10": 34.6, "PBEsol": 33.7, "LDA": 35.3}, {"member": "(111)", "r²SCAN+rVV10": 32.4, "PBEsol": 30.1, "LDA": 32.0}], "agreement": {"margin": 0.5, "all methods": {"on_each_member's_sign": {"agree": 3, "disagree": 0}, "on_each_pair's_order": {"agree": 3, "disagree": 0}}, "PBEsol against r²SCAN+rVV10": {"on_each_member's_sign": {"agree": 3, "disagree": 0}, "on_each_pair's_order": {"agree": 3, "disagree": 0}, "mean_difference": -1.4, "mean_absolute_difference_as_percent_of_the_mean_size": 4.0, "mean_absolute_difference_in_changes_between_members_as_percent_of_their_mean_size": 21.5}, "LDA against r²SCAN+rVV10": {"on_each_member's_sign": {"agree": 3, "disagree": 0}, "on_each_pair's_order": {"agree": 3, "disagree": 0}, "mean_difference": 0.5, "mean_absolute_difference_as_percent_of_the_mean_size": 2.2, "mean_absolute_difference_in_changes_between_members_as_percent_of_their_mean_size": 24.6}}}, {"quantity": "1000 over the mean static permittivity", "methods_and_checks": ["DFT in VASP at 0 K, in small ordered cells, from structures that the learned potential PET-MAD proposed. Each functional has its own relaxations. A ferroelectric cell's permittivity is that of one frozen domain. So a dopant or strain that makes it more polar can lower it here, and yet raise it at room temperature, by bringing the Curie point nearer. No such permittivity has a check against measurements. Of the checks against measurements that bear on such cells, r²SCAN+rVV10 passed 2 and missed 1, as the members' records say."], "members": [{"member": "(001)", "r²SCAN+rVV10": 30.6, "PBEsol": 29.0, "LDA": 31.0}, {"member": "(110)", "r²SCAN+rVV10": 33.6, "PBEsol": 32.4, "LDA": 34.1}, {"member": "(111)", "r²SCAN+rVV10": 32.8, "PBEsol": 31.3, "LDA": 33.3}], "agreement": {"margin": 0.5, "all methods": {"on_each_member's_sign": {"agree": 3, "disagree": 0}, "on_each_pair's_order": {"agree": 3, "disagree": 0}}, "PBEsol against r²SCAN+rVV10": {"on_each_member's_sign": {"agree": 3, "disagree": 0}, "on_each_pair's_order": {"agree": 3, "disagree": 0}, "mean_difference": -1.43, "mean_absolute_difference_as_percent_of_the_mean_size": 4.4, "mean_absolute_difference_in_changes_between_members_as_percent_of_their_mean_size": 13.3}, "LDA against r²SCAN+rVV10": {"on_each_member's_sign": {"agree": 3, "disagree": 0}, "on_each_pair's_order": {"agree": 3, "disagree": 0}, "mean_difference": 0.467, "mean_absolute_difference_as_percent_of_the_mean_size": 1.4, "mean_absolute_difference_in_changes_between_members_as_percent_of_their_mean_size": 3.3}}}, {"quantity": "the permittivity between fields of ±1 MV/cm normal to the film", "methods_and_checks": ["DFT in VASP at 0 K, in small ordered cells, from structures that the learned potential PET-MAD proposed. Each functional has its own relaxations. For such cells it has no check against measurements."], "members": [{"member": "(001)", "r²SCAN+rVV10": 25.8, "PBEsol": 26.4, "LDA": 24.9}, {"member": "(110)", "r²SCAN+rVV10": 29.1, "PBEsol": 29.9, "LDA": 28.4}, {"member": "(111)", "r²SCAN+rVV10": 31.1, "PBEsol": 33.0, "LDA": 31.1}], "agreement": {"margin": 0.9, "all methods": {"on_each_member's_sign": {"agree": 3, "disagree": 0}, "on_each_pair's_order": {"agree": 3, "disagree": 0}}, "PBEsol against r²SCAN+rVV10": {"on_each_member's_sign": {"agree": 3, "disagree": 0}, "on_each_pair's_order": {"agree": 3, "disagree": 0}, "mean_difference": 1.1, "mean_absolute_difference_as_percent_of_the_mean_size": 3.8, "mean_absolute_difference_in_changes_between_members_as_percent_of_their_mean_size": 24.5}, "LDA against r²SCAN+rVV10": {"on_each_member's_sign": {"agree": 3, "disagree": 0}, "on_each_pair's_order": {"agree": 3, "disagree": 0}, "mean_difference": -0.533, "mean_absolute_difference_as_percent_of_the_mean_size": 1.9, "mean_absolute_difference_in_changes_between_members_as_percent_of_their_mean_size": 17.0}}}, {"quantity": "the gap, in eV", "methods_and_checks": ["DFT in VASP at 0 K, in small ordered cells, from structures that the learned potential PET-MAD proposed. Each functional has its own relaxations, but for the hybrids and any G₀W₀, which are on the r²SCAN+rVV10 structures. Of the checks against measurements that bear on such cells, HSE06 passed 1 and missed none, as the members' records say."], "members": [{"member": "(001)", "r²SCAN+rVV10": 5.09, "PBEsol": 4.5, "LDA": 4.44, "HSE06": 6.54, "dielectric-dependent hybrid": 6.93}, {"member": "(110)", "r²SCAN+rVV10": 5.12, "PBEsol": 4.51, "LDA": 4.45, "HSE06": 6.62, "dielectric-dependent hybrid": 7.01}, {"member": "(111)", "r²SCAN+rVV10": 5.09, "PBEsol": 4.49, "LDA": 4.43, "HSE06": 6.55, "dielectric-dependent hybrid": 6.94}], "agreement": {"margin": 0.02, "all methods": {"on_each_member's_sign": {"agree": 3, "disagree": 0}, "on_each_pair's_order": {"agree": 0, "disagree": 0, "too_close_to_tell": 3}}, "PBEsol against r²SCAN+rVV10": {"on_each_member's_sign": {"agree": 3, "disagree": 0}, "on_each_pair's_order": {"agree": 0, "disagree": 0, "too_close_to_tell": 3}, "mean_difference": -0.6, "mean_absolute_difference_as_percent_of_the_mean_size": 11.8, "mean_absolute_difference_in_changes_between_members_as_percent_of_their_mean_size": 66.7}, "LDA against r²SCAN+rVV10": {"on_each_member's_sign": {"agree": 3, "disagree": 0}, "on_each_pair's_order": {"agree": 0, "disagree": 0, "too_close_to_tell": 3}, "mean_difference": -0.66, "mean_absolute_difference_as_percent_of_the_mean_size": 12.9, "mean_absolute_difference_in_changes_between_members_as_percent_of_their_mean_size": 66.7}, "HSE06 against r²SCAN+rVV10": {"on_each_member's_sign": {"agree": 3, "disagree": 0}, "on_each_pair's_order": {"agree": 2, "disagree": 0, "too_close_to_tell": 1}, "mean_difference": 1.47, "mean_absolute_difference_as_percent_of_the_mean_size": 28.8, "mean_absolute_difference_in_changes_between_members_as_percent_of_their_mean_size": 166.7}, "dielectric-dependent hybrid against r²SCAN+rVV10": {"on_each_member's_sign": {"agree": 3, "disagree": 0}, "on_each_pair's_order": {"agree": 2, "disagree": 0, "too_close_to_tell": 1}, "mean_difference": 1.86, "mean_absolute_difference_as_percent_of_the_mean_size": 36.5, "mean_absolute_difference_in_changes_between_members_as_percent_of_their_mean_size": 166.7}}}]}